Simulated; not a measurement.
{"formula": "CuWO4", "space_group": "P-1", "property": "the elastic constants, and the bulk, shear and Young's moduli", "method": {"name": "small strains, starting from the crystal as relaxed in r²SCAN+D3", "program": "our DFT code", "run_in": "r²SCAN+D3", "as_run": ["Our DFT code strained the relaxed crystal, in r²SCAN+D3."], "by_quantity": ["bulk modulus: r²SCAN+D3, Hill's mean"], "in_general": "The cell is strained slightly along each independent direction, its atoms are relaxed, and the elastic constants are read from the stresses, in the ground state's own method and magnetic order. The moduli are Hill's means for a dense polycrystal at 0 K. They say how a perfect crystal gives at first, and nothing of when it yields or breaks. Our DFT code, VASP or ABINIT gives the forces and stresses, and our own scripts fit the constants to them. Outside our DFT code they also relax the atoms, and they correct VASP's stress for its cutoff."}, "notes": ["Our DFT code strained the relaxed crystal, in r²SCAN+D3."], "caution": "Some of these results are doubtful; see the notes after them.", "values": {"bulk_modulus_in_GPa": 128, "shear_modulus_in_GPa": 60, "Young's_modulus_in_GPa": 156}, "structure": {"cell": {"a": 4.683, "b": 4.861, "c": 5.833, "alpha": 87.96, "beta": 82.77, "gamma": 87.36}, "sites": [["Cu", "2i", 0.0052, 0.2471, 0.3435], ["W", "2i", 0.4793, 0.2542, 0.8268], ["O", "2i", 0.2355, 0.9048, 0.3814], ["O", "2i", 0.2479, 0.4283, 0.646], ["O", "2i", 0.2814, 0.9462, 0.9095], ["O", "2i", 0.2842, 0.4288, 0.1195]], "relaxed_in": "r²SCAN+D3", "starting_structure": "a measured one from the Crystallography Open Database"}, "notes_on_the_results": {"notes": ["Elastic constants in GPa (atoms relaxed under strains of about 1%, x along a and y in the plane of a and b): C₁₁ = 201, C₁₂ = 115, C₁₃ = 112, C₂₂ = 301, C₂₃ = 118, C₃₃ = 205, C₄₄ = 80.1, C₅₅ = 58.2, C₆₆ = 77.6, C₁₄ = −5.4, C₁₅ = −52.6, C₁₆ = −36.5, C₂₄ = −21.5, C₂₅ = −22.5, C₂₆ = −56.1, C₃₄ = −26.7, C₃₅ = −46.0, C₃₆ = −13.3, C₄₅ = 7.1, C₄₆ = 1.8, C₅₆ = −1.7.", "A polycrystal, by Hill's mean: bulk modulus 128 GPa, shear modulus 60.3 GPa, Young's modulus 156 GPa, Poisson's ratio 0.30. The crystal is so anisotropic that the mean is only a rough guide, since Reuss's and Voigt's bounds put the bulk modulus between 101 and 155 GPa."]}, "run_times": {"this_calculation": ["Our DFT code, r²SCAN+D3 relaxation in a fixed cell for the elastic constants, 13 runs (24 atoms, 80 k-points, spin-polarised): from 30 s (5 steps) to 2.2 min (7 steps) on 16 vCPUs, summing to 11 min."]}}